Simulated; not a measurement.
{"formula": "LiTlZrCl6", "space_group": "P-31c", "property": "electric field gradients and quadrupole couplings", "method": {"name": "r²SCAN+rVV10", "program": "dft", "known_error": "In our tests on 74 crystals, 83 quadrupole couplings of various elements lay typically 10% from the measured ones, and within 25% four times in five, though small ones can be far off."}, "notes": ["The gradients are for atoms at rest. Vzz is the tensor's principal value of largest size. A coupling is the size of eQVzz/h, for the isotope's tabulated quadrupole moment Q (Stone, IAEA, INDC(NDS)-0833, 2021).", "Spin–orbit coupling is left out, which can move the gradients at and beside Tl. In our tests it moved some heavy elements' by next to nothing, and Bi's in Bi₂Se₃ by over half.", "We haven't compared a gradient at Tl with measurement, so the known error doesn't cover it.", "The remaining notes are on the crystal's structure and ground state.", "The gap of a halide in r²SCAN+rVV10 is typically 25 to 35% too narrow, by our tests."], "structure": {"cell": {"a": 6.547, "c": 13.529}, "sites": [["Li", "2c", "1/3", "2/3", 0.25], ["Tl", "2b", 0, 0, 0], ["Zr", "2d", "2/3", "1/3", 0.25], ["Cl", "12i", 0.0078, 0.3799, 0.6437]], "relaxed_in": "r²SCAN+rVV10", "starting_structure": "a calculated one from the Alexandria database"}, "values": {"sites": {"Li": {"Vzz_1e21_V_per_m2": -0.008, "asymmetry": 0.0, "isotope": "7Li", "quadrupole_coupling_size_MHz": 0.0081, "highest_NQR_line_MHz": 0.0041}, "Tl": {"Vzz_1e21_V_per_m2": -3.36, "asymmetry": 0.0}, "Zr": {"Vzz_1e21_V_per_m2": -0.73, "asymmetry": 0.0, "isotope": "91Zr", "quadrupole_coupling_size_MHz": 3.12, "highest_NQR_line_MHz": 0.936}, "Cl": {"Vzz_1e21_V_per_m2": 5.68, "asymmetry": 0.3, "Vzz_axis": "towards a neighbouring Zr", "isotope": "35Cl", "quadrupole_coupling_size_MHz": 11.2, "highest_NQR_line_MHz": 5.69}}}, "ground_state": {"method": "r²SCAN+rVV10", "program": "dft", "energy_above_hull_meV_per_atom": 31, "magnetic_order": "none"}, "notes_on_the_results": {"notes": ["By Löwdin's projections, Cl's p orbital along the axis of Vzz holds 1.74 electrons, and the two across it 1.87 each on average. These counts move charge from anions to cations, so they compare only between sites with like neighbours, and to about 0.03 electron. In our tests an imbalance of under 0.2 electron followed the gradient poorly."]}, "run_times": {"this_property": ["r²SCAN+rVV10 single point with electric field gradients (18 atoms, 108 k-points): 12 s on 16 vCPUs (Intel Xeon).", "r²SCAN+rVV10 single point (18 atoms, 108 k-points): 11 s on 16 vCPUs (Intel Xeon).", "Together these used 6.1 vCPU-minutes."]}}